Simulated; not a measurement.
{"formula": "Ac2SnO2", "space_group": "I4/mmm", "property": "relaxed structure and formation energy", "method": {"name": "r²SCAN+rVV10", "program": "dft", "known_error": "On compounds with a large volume per atom in our tests, it missed measured formation enthalpies by 0.06 eV per atom and volumes by 1.7% on average."}, "notes": ["A learned potential took the relaxation's first steps, and DFT finished it. No distortion of lower symmetry was looked for, except any that an order of spins or orbitals brings, so the crystal may be unstable against one.", "The values with spin–orbit coupling rest on a further run, with no atom moved and the spins started along c. All the others leave it out.", "The hull is built from a list of measured and predicted phases of these elements, in the same method. Most of those were relaxed by a learned potential and then loosely by DFT, which in a few left the potential's cell as it was.", "The formation energy is relative to fcc Ac, grey Sn and O₂ molecules.", "Our list of phases has no other structure of this formula, so none was compared.", "Actinium has no stable isotope, so this crystal is radioactive.", "Its gap is called direct or indirect in the zone of the magnetic cell, which is twice as large as the crystal's primitive cell and folds its bands.", "Its two gaps alone don't show whether spin–orbit coupling has inverted the bands.", "r²SCAN+rVV10 can choose the wrong magnetic order, or give one to a crystal that really has none."], "caution": "Some of these results are doubtful; see the notes after them.", "structure": {"cell": {"a": 4.123, "c": 15.258}, "sites": [["Ac", "4e", 0, 0, 0.3359], ["Sn", "2a", 0, 0, 0], ["O", "4d", 0, 0.5, 0.25]], "relaxed_in": "r²SCAN+rVV10", "before_relaxation": {"source": "a calculated one from the Alexandria database", "space_group": "I4/mmm", "cell": {"a": 4.182, "c": 15.068}, "sites": [["Ac", "4e", 0, 0, 0.3362], ["Sn", "2a", 0, 0, 0], ["O", "4d", 0, 0.5, 0.25]]}}, "values": {"formation_energy_eV_per_atom": -2.724, "energy_above_hull_meV_per_atom": 0, "cohesive_energy_eV_per_atom": 6.09, "band_gap_eV": 0.2, "gap_is_direct": false, "least_direct_gap_eV": 0.31, "density_g_per_cm3": 7.74, "volume_Å3_per_atom": 25.94, "magnetic_order": "antiferromagnetic", "kind_of_order_is_decided_in_this_method": true, "net_moment_μB_per_formula_unit": 0.0, "formation_energy_with_spin_orbit_eV_per_atom": -2.728, "band_gap_with_spin_orbit_eV": 0.11, "dimensions_of_bonding": 3, "is_polar": false, "nearest_neighbours_Å": {"Ac–O": 2.44, "Ac–Sn": 3.84}, "neighbours": {"Ac": "4 O at 2.44 Å, 4 Sn at 3.84 Å and 8 Ac (4 at 3.92 and 4 at 4.12 Å)", "Sn": "8 Ac at 3.84 Å", "O": "4 Ac at 2.44 Å"}, "lowest_mixture_of_other_formulas": [{"formula": "Ac2O3", "space_group": "P-3m1", "share_of_atoms": 0.667, "formation_energy_eV_per_atom": -3.659, "structure_is_from": "the Materials Project"}, {"formula": "Ac2Sn3", "space_group": "P-1", "share_of_atoms": 0.333, "formation_energy_eV_per_atom": -0.813, "structure_is_by_analogy": true}], "energy_above_that_mixture_meV_per_atom": -14}, "notes_on_the_results": {"notes": ["Through its 4 O, Ac shares edges with 4 Ac, and corners with 4 Ac (Ac–O–Ac 115°). That count leaves out Sn.", "The relaxed crystal is itself among the listed phases, one from Alexandria.", "In r²SCAN+rVV10, a gap as narrow as this crystal's is often half the real one, or less."]}, "run_times": {"relaxation_and_ground_state": ["The learned potential PET-MAD, first guess at the structure, which DFT may not use (5 atoms): 10 s on 4 vCPUs (Intel Xeon).", "r²SCAN+rVV10 single point, 13 runs: from 10 s (5 atoms, 288 k-points, light settings) to 89 s (10 atoms, 144 k-points, spin-polarised, light settings) on 4 vCPUs, summing to 8.7 min.", "r²SCAN+rVV10 relaxation, 6 runs (5 atoms, spin-polarised): from 33 s (400 k-points, 2 steps) to 4.0 min (400 k-points, 9 steps) on 4 vCPUs, summing to 11 min.", "r²SCAN+rVV10 single point with band energies (10 atoms, 160 k-points, bands at 106 k-points, spin-polarised): 40 s on 16 vCPUs (Intel Xeon).", "r²SCAN+rVV10 single point with band energies, 5 runs (10 atoms, spin-polarised): from 58 s to 3.7 min (both of those: 160 k-points, bands at 17 k-points) on 4 vCPUs, summing to 11 min.", "r²SCAN+rVV10+SOC single point with band energies (10 atoms, 75 k-points, bands at 13 k-points): 13 min on 4 vCPUs (Intel Xeon Platinum 8375C).", "r²SCAN+rVV10+SOC single point with band energies (10 atoms, 75 k-points, with a search for the band edges over many further k-points): 38 s on one H100 GPU.", "Together these used 3.1 vCPU-hours and 38 s of an H100."]}}